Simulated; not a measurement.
{"formula": "LiAgIn2Te4", "space_group": "I-42m", "property": "band gap", "method": {"name": "HSE06, without phonons or spin–orbit coupling, but for the values that name the coupling", "program": "dft", "known_error": "In our tests on 80 compounds of Cu or Ag, HSE06 missed the measured gap by 0.35 eV on average, and was usually too narrow."}, "notes": ["The change that spin–orbit coupling makes to the gap is from HSE06 made self-consistent with it."], "caution": "The crystal's structure or ground state is in some doubt; see the notes after the results.", "values": {"band_gap_eV": 1.27, "gap_type": "direct", "valence_top_at": "Γ", "conduction_bottom_at": "Γ", "least_direct_gap_eV": 1.27, "band_gap_with_spin_orbit_eV": 1.01, "least_direct_gap_with_spin_orbit_eV": 1.01}, "structure": {"cell": {"a": 6.335, "c": 13.081}, "sites": [["Li", "2a", 0, 0, 0], ["Ag", "2b", 0, 0, 0.5], ["In", "4d", 0, 0.5, 0.25], ["Te", "8i", 0.2454, 0.2454, 0.1205]], "relaxed_in": "r²SCAN+rVV10", "starting_structure": "a calculated one from the Alexandria database"}, "ground_state": {"method": "r²SCAN+rVV10", "program": "dft", "energy_above_hull_meV_per_atom": 8, "band_gap_eV": 0.86, "band_gap_with_spin_orbit_eV": 0.65, "magnetic_order": "none"}, "notes_on_the_results": {"notes": ["The remaining notes are on the crystal's structure and ground state.", "Another structure of this formula, one from OQMD in space group I-4, lies 7 meV per atom below the crystal."]}, "run_times": {"this_property": ["HSE06 single point with band energies (8 atoms, 75 k-points, bands at 3 k-points): 43 s on 16 vCPUs (Intel Xeon).", "HSE06 single point, 2 runs (8 atoms): 15 s (16 k-points) and 25 s (75 k-points) on 16 vCPUs (Intel Xeon).", "HSE06+SOC single point (8 atoms, 16 k-points): 64 s on 16 vCPUs (Intel Xeon).", "Together these used 39 vCPU-minutes."]}}